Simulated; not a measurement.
{"formula": "LaNi2As2", "space_group": "I4/mmm", "property": "electron–phonon coupling and superconductivity", "method": {"name": "An attempt at harmonic phonons and their coupling to the electrons by linear response in r²SCAN, without spin–orbit coupling", "program": "dft", "known_error": "In our tests, several metals that have been made had an imaginary phonon in PBEsol, and of the 48 that didn't, three had one in r²SCAN."}, "notes": ["The remaining notes are on the crystal's structure and ground state.", "A real form can lie above another if it is made at high pressure or temperature. DFT can also misrank two forms, as r²SCAN puts rutile above anatase, and hcp Co above bcc."], "caution": "The crystal's structure or ground state is in some doubt; see the notes after the results.", "structure": {"cell": {"a": 4.12, "c": 10.19}, "sites": [["La", "2a", 0, 0, 0], ["Ni", "4d", 0, 0.5, 0.25], ["As", "4e", 0, 0, 0.3627]], "relaxed_in": "r²SCAN", "starting_structure": "a calculated one from the Materials Project"}, "values": {"electron_phonon_coupling_lambda": null, "superconducting_temperature_K": null}, "ground_state": {"method": "r²SCAN", "program": "dft", "energy_above_hull_meV_per_atom": 41, "magnetic_order": "none"}, "notes_on_the_results": {"notes": ["No value is given. In r²SCAN it has an imaginary harmonic phonon, of 3.7i meV at Γ. The crystal may distort, or be held by its atoms' own motion, or the functional may be wrong. A mode this small can also come from too few k-points. Over the two modes of that frequency, Ni has 65% of the atoms' mean square displacement and As 35%. That displacement is 100% in the plane of a and b. Of the mean square motion between Ni and its nearest neighbours (As), 2% is along the bonds and the rest across them. For the linear response, the crystal was first relaxed again in r²SCAN, where its volume is 0.3% larger.", "The remaining notes are on the crystal's structure and ground state.", "The crystal lies 41 meV per atom above another structure of this formula, one from our own calculations in space group Pnma."]}, "run_times": {"this_property": ["r²SCAN single point, 2 runs (5 atoms): 4 s (128 k-points) and 8 s (972 k-points) on 4 vCPUs (AMD EPYC).", "r²SCAN relaxation (5 atoms, 512 k-points, 6 steps): 11 s on 4 vCPUs (AMD EPYC).", "r²SCAN DFPT electron–phonon coupling with its ground state, Boltzmann resistivity and Eliashberg equations, stopped early after an imaginary phonon (5 atoms, 432 k-points, 16-point q-mesh): 89 s on 16 vCPUs (AMD EPYC).", "Together these used 25 vCPU-minutes."]}}